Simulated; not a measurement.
{"formula": "CaMnGa3", "space_group": "I-4m2", "property": "plasma frequency and Fermi velocity", "method": {"name": "r²SCAN", "program": "The DFT code and BoltzTraP2 26.3.1", "known_error": "In our tests on 28 metals, its plasma frequencies missed the measured ones by 13% in the median and were mostly too high, most of all in the magnets Fe and FeSn, at 1.7 and 2.6 times the measured."}, "notes": ["BoltzTraP2 interpolated the bands from 115 irreducible k-points. The sums over the Fermi surface are at 300 K, without spin–orbit coupling. The plasma frequency is Drude's, unscreened. All electrons are taken to have one mean free path λ, which isn't calculated. Correlations that make electrons heavier are left out.", "These are the figures of the magnetic order that is given, and can change much with that order.", "The remaining notes are on the crystal's structure and ground state.", "r²SCAN can give a metal moments that are too large, or that the real one lacks, and can choose the wrong order."], "structure": {"cell": {"a": 4.174, "c": 11.072}, "sites": [["Ca", "2a", 0, 0, 0], ["Mn", "2c", 0, 0.5, 0.25], ["Ga", "2d", 0, 0.5, 0.75], ["Ga", "4e", 0, 0, 0.3875]], "relaxed_in": "r²SCAN", "starting_structure": "a calculated one from the Alexandria database"}, "values": {"plasma_frequency_eV": 3.65, "rms_fermi_velocity_1e5_m_per_s": 6.08, "resistivity_times_mean_free_path_1e-16_ohm_m2": 25.3, "lowest_plasma_frequency_eV": 1.42, "highest_plasma_frequency_eV": 4.36, "resistivity_times_mean_free_path_along_best_axis_1e-16_ohm_m2": 18.3, "resistivity_times_mean_free_path_along_worst_axis_1e-16_ohm_m2": 110}, "ground_state": {"method": "r²SCAN", "program": "dft", "energy_above_hull_meV_per_atom": 28, "magnetic_order": "antiferromagnetic"}, "notes_on_the_results": {"notes": ["The plasma frequency is 4.36 eV in the ab plane and 1.42 along c, with a root mean square of 3.65. On their own k-mesh, these sums have 0.27 states per eV and atom at the Fermi level.", "The resistivity times λ is 18.3 × 10⁻¹⁶ Ω m² in the ab plane and 110 along c, with a harmonic mean of 25.3."]}, "run_times": {"this_property": ["r²SCAN single point with band energies, 3 runs (10 atoms, 432 k-points, spin-polarised): from 30 s (bands at 320 k-points) to 87 s (bands at 115 k-points) on 16 vCPUs, summing to 2.5 min.", "BoltzTraP2, band interpolation and Boltzmann transport, 2 runs (10 atoms, 12 bands): 7 s (50 irreducible k-points) and 7 s (115 irreducible k-points) on 4 vCPUs (AMD EPYC).", "Together these used 42 vCPU-minutes."]}}